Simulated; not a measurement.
{"formula": "C5H5N5O2", "space_group": "P-1", "property": "Bader charges", "method": {"name": "r²SCAN+rVV10, with Bader's analysis of the density", "program": "our DFT code", "known_error": "In our tests on over 100 crystals, our DFT code's and VASP's mean charges of an element differed by 0.01 e in the median, and by about 0.3 e at most, in perchlorates, where our DFT code's match a calculation with all the electrons."}, "notes": ["Sites are numbered by element in the order of the structure's list, and are given only where an element's atoms differ by 0.05 e or more.", "A Bader charge is not an oxidation state: in a salt it's usually smaller, and in an alloy it also counts how the atoms share the space.", "Our own script averages the atoms' charges, and gives any maximum of the density on a bond between two like atoms of a non-metal or metalloid to those atoms."], "caution": "The crystal's structure or ground state is in some doubt; see the notes after the results.", "structure": {"cell": {"a": 6.8, "b": 9.769, "c": 11.284, "alpha": 89.65, "beta": 71.18, "gamma": 69.4}, "sites": [["C", "2i", 0.201, 0.3376, 0.0712], ["C", "2i", 0.2334, 0.8336, 0.3461], ["C", "2i", 0.2257, 0.1235, 0.9285], ["C", "2i", 0.238, 0.6205, 0.482], ["C", "2i", 0.2358, 0.0829, 0.116], ["C", "2i", 0.2567, 0.9756, 0.9449], ["C", "2i", 0.2632, 0.474, 0.4539], ["C", "2i", 0.2668, 0.58, 0.2871], ["C", "2i", 0.2695, 0.3614, 0.534], ["C", "2i", 0.2789, 0.8612, 0.859], ["H", "2i", 0.0427, 0.4193, 0.0725], ["H", "2i", 0.0739, 0.9158, 0.4037], ["H", "2i", 0.2143, 0.3434, 0.1645], ["H", "2i", 0.2307, 0.1046, 0.211], ["H", "2i", 0.2521, 0.8391, 0.2468], ["H", "2i", 0.2452, 0.3732, 0.6338], ["H", "2i", 0.2667, 0.8717, 0.7657], ["H", "2i", 0.2741, 0.6013, 0.192], ["H", "2i", 0.3372, 0.3584, 0.0012], ["H", "2i", 0.3677, 0.8539, 0.3659], ["O", "2i", 0.185, 0.8249, 0.6018], ["O", "2i", 0.1873, 0.3271, 0.8264], ["O", "2i", 0.2109, 0.6195, 0.6859], ["O", "2i", 0.2177, 0.1226, 0.7308], ["N", "2i", 0.2098, 0.692, 0.5947], ["N", "2i", 0.2092, 0.1947, 0.8241], ["N", "2i", 0.2135, 0.1896, 0.0405], ["N", "2i", 0.242, 0.6858, 0.3721], ["N", "2i", 0.2624, 0.9538, 0.0634], ["N", "2i", 0.2802, 0.4524, 0.3313], ["N", "2i", 0.2917, 0.2338, 0.4847], ["N", "2i", 0.2956, 0.7344, 0.9011], ["N", "2i", 0.3098, 0.6259, 0.9396], ["N", "2i", 0.3113, 0.1247, 0.4401]], "relaxed_in": "r²SCAN+rVV10", "starting_structure": "a measured one from the Crystallography Open Database"}, "values": {"mean_charges_e": {"C": 0.65, "H": 0.12, "O": -0.53, "N": -0.57}, "charges_of_unlike_sites_e": {"C1": 0.32, "C2": 0.32, "C3": 0.86, "C4": 0.86, "C5": 1.12, "C6": 0.56, "C7": 0.57, "C8": 1.13, "C9": 0.4, "C10": 0.42, "H1": 0.09, "H2": 0.09, "H3": 0.1, "H4": 0.13, "H5": 0.09, "H6": 0.23, "H7": 0.23, "H8": 0.13, "H9": 0.07, "H10": 0.08, "N1": 0.19, "N2": 0.19, "N3": -1.31, "N4": -1.31, "N5": -1.24, "N6": -1.23, "N7": -0.59, "N8": -0.6, "N9": 0.11, "N10": 0.13}, "mean_basin_volumes_Å3": {"C": 8.3, "H": 5.7, "O": 16.1, "N": 12.6}}, "ground_state": {"method": "r²SCAN+rVV10", "program": "our DFT code", "energy_above_hull_meV_per_atom": 483, "magnetic_order": "none"}, "notes_on_the_results": {"notes": ["The remaining notes are on the crystal's structure and ground state.", "Its volume ends 7% smaller than in the measured structure from which it began. The calculation leaves out thermal and zero-point expansion.", "In our tests on crystals of molecules, so narrow a gap in r²SCAN+rVV10 was typically 25 to 40% narrower than HSE06's, which may itself be too narrow."]}, "run_times": {"this_property": ["Our DFT code, r²SCAN+rVV10 single point with Bader charges (68 atoms, 72 k-points): 82 s on 16 vCPUs (Intel Xeon)."]}}